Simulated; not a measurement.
{"formula": "BeGeAs2", "space_group": "I-42d", "property": "point defect", "of": {"defect": "interstitial As"}, "method": {"name": "r²SCAN supercell at one k-point, searched from several starting structures in PBEsol, corrected for its size, and set against HSE06's band edges", "program": "VASP 6.6.1, with our DFT code for the band edges and the permittivity, and pydefect 0.10.1 for the correction", "known_error": "This sort of defect wasn't checked systematically, but donors' levels deeper than 0.1 eV were 0.4 eV from measured ones on average, and anion vacancies' 0.6 eV; formation energies were 0.5 eV off for Schottky and Frenkel pairs, nearly all in halides, and a like calculation of neutral oxygen vacancies was 0.8 eV off."}, "notes": ["Charges from +3 to −3 were calculated, in a supercell of 48 atoms whose images lie 10.1 Å apart. There, at one mean-value k-point, away from Γ, VASP relaxed 24 defect structures with PBEsol, and then, with r²SCAN, the best at each charge that the defect held. A relaxation stops, often at its first step in the second functional, once it is predicted to gain under 4 meV more in the first or 8 meV in the second, and that gain is counted. One that runs out of steps may have up to 50 meV left. The size correction (after Kumagai and Oba) uses a static permittivity of 12.1 to 12.3 by axis."], "caution": "Some of these results are doubtful; see the notes after them.", "structure": {"cell": {"a": 5.4, "c": 10.849}, "sites": [["Be", "4a", 0, 0, 0], ["Ge", "4b", 0, 0, 0.5], ["As", "8d", 0.2217, 0.25, 0.125]], "relaxed_in": "r²SCAN", "starting_structure": "a calculated one from the Materials Project"}, "values": {"host_band_gap_eV": 1.3, "stable_charges": [1, 0, -1], "transition_levels": [{"charges": "+1/0", "above_valence_band_eV": 0.36, "below_conduction_band_eV": 0.94}, {"charges": "0/-1", "above_valence_band_eV": 0.66, "below_conduction_band_eV": 0.63}], "formation_energy_with_fermi_level_at_valence_band_top_eV": {"+3": 4.15, "+2": 3.77, "+1": 3.5, "0": 3.86, "-1": 4.52}, "formation_energy_with_fermi_level_in_mid_gap_eV": 3.86, "growth_for_these_energies": {"favours_the_defect": "most", "chemical_potentials_from_elements_at_0_K_eV": {"As": 0.0}, "in_equilibrium_with": ["elemental As"]}, "opposite_growth": {"chemical_potentials_from_elements_at_0_K_eV": {"As": -0.49}, "in_equilibrium_with": ["elemental Be", "elemental Ge"], "adds_to_formation_energy_eV": 0.49}, "unpaired_electrons": {"+1": 0, "0": 1, "-1": 0}, "capture_of_a_carrier": {"charge_before": -1, "captures": "hole", "zero_phonon_line_eV": 0.66, "relaxation_energy_eV": 0.19, "mean_phonon_energy_meV": 25, "huang_rhys_factor": 7.5, "classical_barrier_to_nonradiative_capture_eV": 0.29, "emission_peak_if_radiative_eV": 0.47, "emission_width_at_300_K_eV": 0.24}}, "ground_state": {"method": "r²SCAN", "program": "our DFT code", "energy_above_hull_meV_per_atom": 0, "magnetic_order": "none"}, "notes_on_the_results": {"notes": ["Aligned by the mean electrostatic potential, HSE06's valence-band top lies 0.19 eV below r²SCAN's, and its conduction-band bottom 0.18 eV above r²SCAN's, whose gap is 0.92 eV with the supercell's settings. Unless it is said below, a deep level stays put while those edges move, so its depth changes by that edge's shift.", "At a charge of −1, it has 1 Ge at 2.29 Å, 1 Be at 2.33 Å and 1 As at 2.34 Å, and one As atom has moved 0.9 Å away from it. At a charge of 0, with one unpaired electron and 40% of the atoms' spin on one As, it has 1 Ge at 2.30 Å, 1 As at 2.32 Å and 1 Be at 2.43 Å, and one As atom has moved 0.9 Å away from it. At a charge of +1, it has 2 Be at 2.11 to 2.47 Å and 2 As at 2.33 to 2.56 Å, and one As atom has moved 0.8 Å away from it.", "At a charge of +3 it or the atoms near it can rearrange, but the best such structure that was found misses being stable by 0.65 eV where it comes nearest: it has 2 Be at 2.30 to 2.37 Å, 4 As at 2.49 to 2.80 Å and 2 Ge at 2.68 to 2.72 Å.", "At a charge of −1 the defect can capture a hole from the valence-band top, which frees 0.66 eV. The atoms then move, by 2.9 amu^½ Å in mass-weighted distance, and give 0.19 eV to phonons, so the emission peaks at 0.47 eV. By the forces that set off that motion, the phonons' mean energy is 25 meV, and so the Huang–Rhys factor is 7.5. That makes the band 0.16 eV wide at half its height in the cold, and 0.24 eV at 300 K. The two states' parabolas cross 0.29 eV up, which is the classical barrier to capture without light. Any error in HSE06's gap passes into these energies. Stiff modes rule the phonons' mean energy, so the Huang–Rhys factor is a lower bound. In our tests in GaN, this method's emission peaks were 0.15 to 0.9 eV too low.", "The size correction reaches 1.9 eV, so the energy at a charge of +3 is less sure. Each charge's spin was chosen in PBEsol, at a k-point that splits degenerate levels, so a higher one may be the true one. Only its likeliest places were calculated, so a lower one may have been missed. Only the nearest neighbours are listed, so longer bonds may be left out.", "The remaining notes are on the crystal's structure and ground state.", "At its size, the gap in r²SCAN is typically 20 to 40% too narrow, by our tests, and can be under half the real one."]}, "run_times": {"this_property": ["Our DFT code, r²SCAN single point (8 atoms, 75 k-points): 8 s on 4 vCPUs (AMD EPYC).", "Our DFT code, HSE06 single point with band energies (8 atoms, 5×5×5 k-mesh, bands at 4 k-points): 63 s on 16 vCPUs (AMD EPYC).", "Our DFT code, r²SCAN single point with band energies (8 atoms, 147 k-points, bands at 4 k-points): 8 s on 4 vCPUs (AMD EPYC).", "Our DFT code, r²SCAN DFPT Γ-point phonons, permittivity and Born charges with their ground state (8 atoms, 147 k-points, 8×8×8 k-mesh for the density and further k-points of its own for the field's response): 3.5 min on 4 vCPUs (Intel Xeon 6975P-C).", "pydefect, finite-size charge corrections, 29 runs: 2 to 3 s each on 4 vCPUs (Intel Xeon), summing to 59 s.", "Its runs, timed or not, include those on the perfect crystal, and any on an element, but not those behind its hull of competing phases."]}}